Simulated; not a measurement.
{"formula": "LuNiO3", "space_group": "P2_1/c", "property": "surface energy and band edges", "of": {"face": "(0 1 0)", "termination": "2 O, with Lu at 0.64 Å beneath it as cut"}, "method": {"name": "r²SCAN on a slab, with HSE06 for the band edges that are marked so", "program": "dft", "known_error": "Magnets with a gap are untested, and on ten faces of other crystals ionisation energies were on average 0.8 eV too low in r²SCAN and 0.4 eV off in HSE06, and up to 1.7 and 1.1 too low."}, "notes": ["Those differ slightly, which adds to the error of any difference between the runs, and can by itself fail a check.", "The slab was started in the crystal's magnetic order, and no other was tried at the face.", "The band edges given are the crystal's own.", "The surface stress is rough: in our test on one face of a metal, it went from 0.8 to 1.9 N/m with the mesh and the thickness.", "The moments are sizes, for each element's outermost atoms, however deep those lie. Each is within a sphere whose radius is about 0.4 of its atom's shortest bond, so a change in that bond at the face changes the value by that alone.", "The cut breaks 16.1 Lu–O (2.22 to 2.40 Å) and 10.7 Ni–O (1.93 to 2.01 Å) bonds per nm², for the two new faces together.", "The slab's atoms weren't shaken in DFT, so any distortion that orders the orbitals at the face may have been missed. In our tests with a U on six faces whose ions have a choice of orbitals, shaking lowered two surface energies, by 12 and 23%.", "The slab is bare and stoichiometric. A learned potential (PET-OMat) chose its cut and starting positions, from which r²SCAN relaxed it, with its middle held. A reconstruction may have been missed.", "The remaining notes are on the crystal's structure and ground state.", "The measured crystal that matches it was made under high pressure, and may be only metastable at normal pressure.", "r²SCAN can choose the wrong magnetic order, or give one to a crystal that really has none."], "caution": "Some of these results are doubtful; see the notes after them.", "values": {"surface_energy_J_per_m2": 1.64, "ionisation_energy_eV": 5.73, "electron_affinity_eV": 5.45, "ionisation_energy_hse06_eV": 6.32, "electron_affinity_hse06_eV": 5.31, "work_function_eV": 5.62, "gap_at_face_eV": 0.0, "tensile_surface_stress_averaged_over_directions_N_per_m": 1.5, "outer_atoms_move_out_from_slab_middle_A": {"O": -0.17}, "moment_within_spheres_of_topmost_atoms_μB": {"Ni": 0.86}, "their_moment_within_spheres_in_the_crystal_μB": {"Ni": {"least": 0.47, "greatest": 1.33}}}, "structure": {"cell": {"a": 5.09, "b": 5.474, "c": 8.904, "beta": 124.68}, "sites": [["Lu", "4e", 0.2271, 0.0783, 0.7497], ["Ni", "2a", 0, 0, 0], ["Ni", "2d", 0.5, 0, 0.5], ["O", "4e", 0.142, 0.1884, 0.4462], ["O", "4e", 0.2603, 0.7016, 0.4435], ["O", "4e", 0.3667, 0.0358, 0.2551]], "relaxed_in": "r²SCAN", "starting_structure": "a measured one from the Crystallography Open Database", "slab": {"atoms": 60, "thickness_A": 16.4, "surface_cell": {"a": 5.09, "b": 7.32, "gamma": 90.2}}}, "ground_state": {"method": "r²SCAN", "program": "dft", "energy_above_hull_meV_per_atom": 0, "magnetic_order": "ferromagnetic"}, "notes_on_the_results": {"notes": ["The slab has no gap. That may be because its faces have states of their own, but also because its d or f electrons have filled other orbitals than in the crystal, so all its values are doubtful.", "HSE06 was run on a mesh that is coarse for a slab with no gap, so its band edges are less sure.", "In r²SCAN+U (U = 2.4 eV on Ni) the crystal has a gap of 0.45 eV. Here it's relaxed and cut without the U, which our slabs keep only for closed shells, or for magnets with a clear gap. The slab's d or f electrons may still have settled in other orbitals than the crystal's, which isn't checked directly.", "The remaining notes are on the crystal's structure and ground state.", "The crystal's structure is within 0.1 Å of space group Pnma.", "Learned potentials relaxed some other structures of this formula and put them higher, and DFT didn't calculate them, so one may still be lower.", "The gap depends on the magnetic order: on the k-points of the final runs in r²SCAN, an order with opposed spins at +11.8 meV per Ni has a gap about 0.6 eV wider than the given order's.", "Without a U, the gap in r²SCAN of a compound with moments on an open d shell can be several times too narrow."]}, "run_times": {"this_property": ["The learned potential PET-OMat, first guess at the structure, which DFT may not use (20 atoms): 12 s on 4 vCPUs (Intel Xeon).", "The learned potential PET-OMat, screening and relaxations of candidate slabs, 4 runs: from 1.9 min (at most 96 atoms, 1 face) to 4.3 min (at most 96 atoms, 13 faces) on 16 vCPUs (AMD EPYC), summing to 12 min.", "r²SCAN relaxation in a fixed cell, 10 runs (spin-polarised, cell with vacuum): from 2.0 min (40 atoms, 20 k-points, 6 steps) to 7.9 min (80 atoms, 15 k-points, 7 steps) on 16 vCPUs (AMD EPYC), summing to 45 min.", "r²SCAN single point, 16 runs (spin-polarised): from 20 s (20 atoms, 180 k-points) to 12 min (120 atoms, 18 k-points, cell with vacuum) on 16 vCPUs (AMD EPYC), summing to 58 min.", "r²SCAN single point, 3 runs (spin-polarised, cell with vacuum): from 4.7 min (60 atoms, 88 k-points) to 9.9 min (60 atoms, 110 k-points) on 32 vCPUs, summing to 21 min.", "HSE06 single point with band energies (20 atoms, 36 k-points, bands at 9 k-points, spin-polarised): 90 s on 16 vCPUs (AMD EPYC).", "r²SCAN single point with band energies (20 atoms, 36 k-points, bands at 1 k-point, spin-polarised): 20 s on 4 vCPUs (AMD EPYC).", "r²SCAN single point with band energies, 2 runs (spin-polarised): 17 s (20 atoms, 96 k-points, bands at 1 k-point) and 15 min (120 atoms, 18 k-points, bands at 22 k-points, cell with vacuum) on 16 vCPUs (AMD EPYC).", "HSE06 single point, unfinished (80 atoms, 6 k-points, spin-polarised, cell with vacuum): 5.0 h on 32 vCPUs (AMD EPYC).", "r²SCAN single point (60 atoms, 110 k-points, spin-polarised, cell with vacuum): 23 min on 32 vCPUs (AMD EPYC).", "HSE06 single point, 2 runs (40 atoms, spin-polarised, cell with vacuum): 77 min (12 k-points) and 2.4 h (16 k-points) on 16 vCPUs (AMD EPYC).", "HSE06 single point (80 atoms, 6 k-points, spin-polarised, cell with vacuum): 2.3 h on 32 vCPUs (AMD EPYC).", "r²SCAN relaxation in a fixed cell (120 atoms, 15 k-points, spin-polarised, cell with vacuum, 5 steps): 3.8 h on 16 vCPUs (AMD EPYC).", "Together these used 413 vCPU-hours.", "These runs were for 4 cuts of its faces together."]}}